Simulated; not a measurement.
{"material": "monolayer ZrS₃ on CoSi₂(111)", "family": "contacts to monolayer semiconductors", "design": {"channel": "ZrS3", "contact": "CoSi2", "face": null}, "system": "monolayer ZrS₃ on CoSi₂(111)", "channel": "ZrS₃", "contact": "CoSi₂", "contact_structure": "fluorite", "contact_face": "(111)", "method": "One unstrained sheet on a slab of the contact, relaxed in r²SCAN+rVV10 by our DFT code, with 0.1 eV of Gaussian smearing, from a structure that the learned potential PET-MAD had chosen and relaxed. The free sheet's HSE06 band edges, with spin–orbit shifts from r²SCAN in VASP, are placed by the electrostatic potential at the sheet's innermost atoms. The values are the cells' weighted mean.", "check_against_measurements": {"summary": "Against published spectra of 18 monolayers on clean conductors (such as those of Bruix et al.), hole barriers were 0.20 eV off (root mean square, and 0.64 at worst), and the change from one channel to another 0.13 eV off, while three monolayer transistors' electron barriers (Xing et al. and Liu et al.) were 0.16 to 0.63 eV under the calculated ones. The change from one contact to another is much less sure: in those spectra it was 0.23 eV off, no better than predicting no change (0.20), and in devices, mostly of thicker flakes that were calculated as one sheet, it was 0.34 eV off against 0.42, a gain that rests on one laboratory's series, with only 5 of 14 large calculated changes measured at half their size or more. One more measured contact gave no result, as its relaxation didn't settle. A later comparison, with one spectrum each of MoSSe, WSSe, PtTe₂, phosphorene, arsenene and PbI₂ (such as that of Sakano et al.), was worse: their hole barriers were 0.38 eV off (0.73 for phosphorene), and a change of channel 0.41 eV, against 0.73 for predicting none. Beyond those, only the dichalcogenides of Mo and W, PtSe₂, InSe and GaSe were compared. The other properties, the metallic compounds and most of the other contacts weren't.", "properties": {"electron barrier": {"bar": "missed, with an error of 0.23 eV in a change of contact in spectra, against 0.20 for predicting no change, though it met the bar in devices and, over all the spectra, for a change of channel", "least_change_taken_as_resolved": "0.45 eV"}, "hole barrier": {"bar": "missed, with an error of 0.23 eV in a change of contact in spectra, against 0.20 for predicting no change, though it met the bar in devices and, over all the spectra, for a change of channel", "least_change_taken_as_resolved": "0.45 eV"}}, "failed": {"a barrier's change between two contacts, against spectra": "an error in a change of 0.23 eV, against a bar of 0.40 and 0.20 for predicting no change, though it beat that against devices"}}, "limits": "This is an ideal, clean and static contact to an undoped sheet, unlike a metal that is evaporated straight onto one. The free sheet's edges are moved rigidly, which leaves out the contact's screening of the gap and the mixing of their states. Barriers read from transistors can be far lower. Only pure Fe, Co and Ni have spin, and no charge density wave is looked for, though a contact's free top layer can relax into one. The sheet can shift one thin slab's work function by up to about 0.3 eV.", "definitions": "The electron barrier is the sheet's conduction edge less the Fermi level, and the hole barrier the Fermi level less its valence edge. The spacing is between the two facing planes of atoms. The work of separation parts the two without letting either relax.", "free_sheet": {"structure": "ZrSe₃ type", "lattice_A": [3.635, 5.155], "ionisation_energy_eV": 6.634, "electron_affinity_eV": 4.61}, "values": {"electron_barrier_eV": 0.382, "hole_barrier_eV": 1.642, "work_function_of_slab_underside_eV": 5.264, "vacuum_level_change_on_adding_sheet_eV": -0.274, "rigid_work_of_separation_J_per_m2": 0.331, "spacing_between_outer_planes_A": 3.229}, "cells": [{"contact_thickness": "9 planes", "contact_strains": [-0.0086, -0.0314], "area_A2": 93.68, "weight": 0.5, "values": {"electron_barrier_eV": 0.455, "hole_barrier_eV": 1.569, "work_function_of_slab_underside_eV": 5.325, "vacuum_level_change_on_adding_sheet_eV": -0.263, "rigid_work_of_separation_J_per_m2": 0.325, "spacing_between_outer_planes_A": 3.242}, "largest_force_eV_per_A": 0.017, "structure_from_learned_potential": {"cell_A": [[3.635, 0.0, 0.0], [0.0, 25.774, 0.0], [0.0, 0.0, 30.895]], "symbols": ["Zr", "Zr", "S", "S", "S", "S", "S", "S", "Zr", "Zr", "S", "S", "S", "S", "S", "S", "Zr", "Zr", "S", "S", "S", "S", "S", "S", "Zr", "Zr", "S", "S", "S", "S", "S", "S", "Zr", "Zr", "S", "S", "S", "S", "S", "S", "Si", "Si", "Si", "Si", "Si", "Si", "Si", "Si", "Co", "Co", "Co", "Co", "Co", "Co", "Co", "Co", "Si", "Si", "Si", "Si", "Si", "Si", "Si", "Si", "Si", "Si", "Si", "Si", "Si", "Si", "Si", "Si", "Co", "Co", "Co", "Co", "Co", "Co", "Co", "Co", "Si", "Si", "Si", "Si", "Si", "Si", "Si", "Si", "Si", "Si", "Si", "Si", "Si", "Si", "Si", "Si", "Co", "Co", "Co", "Co", "Co", "Co", "Co", "Co", "Si", "Si", "Si", "Si", "Si", "Si", "Si", "Si"], "positions_A": [[0.125, 0.432, 22.325], [1.939, 3.011, 19.553], [0.123, 1.989, 17.96], [1.941, 1.46, 23.895], [0.119, 4.053, 17.989], [1.942, 4.558, 23.892], [0.124, 3.009, 21.407], [1.942, 5.588, 20.446], [0.125, 5.588, 22.321], [1.939, 8.156, 19.524], [0.121, 7.123, 17.923], [1.94, 6.625, 23.888], [0.121, 9.186, 17.935], [1.942, 9.704, 23.867], [0.124, 8.163, 21.373], [1.942, 10.74, 20.418], [0.125, 10.74, 22.298], [1.937, 13.325, 19.53], [0.121, 12.312, 17.914], [1.94, 11.77, 23.867], [0.117, 14.38, 17.972], [1.942, 14.86, 23.892], [0.123, 13.317, 21.382], [1.942, 15.898, 20.453], [0.125, 15.896, 22.325], [1.94, 18.473, 19.54], [0.128, 17.413, 17.987], [1.94, 16.928, 23.893], [0.117, 19.476, 17.916], [1.943, 20.018, 23.877], [0.125, 18.476, 21.39], [1.944, 21.052, 20.429], [0.126, 21.053, 22.309], [1.942, 23.635, 19.537], [0.131, 22.604, 17.946], [1.941, 22.084, 23.878], [0.119, 24.667, 17.952], [1.942, 25.168, 23.893], [0.127, 23.628, 21.387], [1.943, 26.206, 20.449], [1.815, 22.534, 14.579], [-0.001, 19.32, 14.601], [1.817, 16.088, 14.592], [-0.0, 12.867, 14.594], [1.816, 9.644, 14.588], [0.0, 6.433, 14.605], [1.818, 3.203, 14.581], [-0.001, -0.022, 14.595], [1.817, 20.4, 13.938], [-0.001, 17.183, 13.942], [1.818, 13.956, 13.944], [-0.002, 10.734, 13.933], [1.818, 7.513, 13.94], [-0.0, 4.297, 13.938], [1.817, 1.068, 13.944], [-0.003, 23.623, 13.927], [0.001, 21.487, 13.108], [1.818, 18.269, 13.111], [0.001, 15.047, 13.112], [1.817, 11.825, 13.109], [0.001, 8.6, 13.11], [1.818, 5.384, 13.11], [0.001, 2.159, 13.111], [1.816, 24.713, 13.108], [0.0, 23.626, 11.632], [1.817, 20.404, 11.632], [0.0, 17.183, 11.632], [1.817, 13.961, 11.632], [0.0, 10.739, 11.632], [1.817, 7.517, 11.632], [0.0, 4.296, 11.632], [1.817, 1.074, 11.632], [0.0, 21.478, 10.804], [1.817, 18.257, 10.804], [0.0, 15.035, 10.804], [1.817, 11.813, 10.804], [0.0, 8.591, 10.804], [1.817, 5.37, 10.804], [0.0, 2.148, 10.804], [1.817, 24.7, 10.804], [1.817, 22.552, 9.974], [0.0, 19.33, 9.974], [1.817, 16.109, 9.974], [0.0, 12.887, 9.974], [1.817, 9.665, 9.974], [0.0, 6.444, 9.974], [1.817, 3.222, 9.974], [0.0, 0.0, 9.974], [1.817, 24.7, 8.491], [3.635, 21.478, 8.491], [1.817, 18.257, 8.491], [3.635, 15.035, 8.491], [1.817, 11.813, 8.491], [3.635, 8.591, 8.491], [1.817, 5.37, 8.491], [0.0, 2.148, 8.491], [1.817, 22.552, 7.656], [0.0, 19.33, 7.656], [1.817, 16.109, 7.656], [0.0, 12.887, 7.656], [1.817, 9.665, 7.656], [0.0, 6.444, 7.656], [1.817, 3.222, 7.656], [0.0, 0.0, 7.656], [0.0, 23.626, 7.0], [1.817, 20.404, 7.0], [0.0, 17.183, 7.0], [1.817, 13.961, 7.0], [0.0, 10.739, 7.0], [1.817, 7.517, 7.0], [0.0, 4.296, 7.0], [1.817, 1.074, 7.0]]}, "structure_after_dft": {"cell_A": [[3.635, 0.0, 0.0], [0.0, 25.774, 0.0], [0.0, 0.0, 30.895]], "symbols": ["Zr", "Zr", "S", "S", "S", "S", "S", "S", "Zr", "Zr", "S", "S", "S", "S", "S", "S", "Zr", "Zr", "S", "S", "S", "S", "S", "S", "Zr", "Zr", "S", "S", "S", "S", "S", "S", "Zr", "Zr", "S", "S", "S", "S", "S", "S", "Si", "Si", "Si", "Si", "Si", "Si", "Si", "Si", "Co", "Co", "Co", "Co", "Co", "Co", "Co", "Co", "Si", "Si", "Si", "Si", "Si", "Si", "Si", "Si", "Si", "Si", "Si", "Si", "Si", "Si", "Si", "Si", "Co", "Co", "Co", "Co", "Co", "Co", "Co", "Co", "Si", "Si", "Si", "Si", "Si", "Si", "Si", "Si", "Si", "Si", "Si", "Si", "Si", "Si", "Si", "Si", "Co", "Co", "Co", "Co", "Co", "Co", "Co", "Co", "Si", "Si", "Si", "Si", "Si", "Si", "Si", "Si"], "positions_A": [[0.124, 0.432, 22.295], [1.94, 3.009, 19.543], [0.12, 1.993, 17.952], [1.942, 1.464, 23.865], [0.127, 4.062, 18.001], [1.94, 4.562, 23.869], [0.123, 3.009, 21.413], [1.94, 5.589, 20.43], [0.122, 5.592, 22.297], [1.938, 8.157, 19.513], [0.118, 7.111, 17.946], [1.94, 6.633, 23.863], [0.123, 9.179, 17.926], [1.939, 9.709, 23.832], [0.121, 8.166, 21.38], [1.939, 10.743, 20.39], [0.122, 10.744, 22.263], [1.939, 13.329, 19.508], [0.123, 12.304, 17.924], [1.939, 11.779, 23.831], [0.12, 14.374, 17.95], [1.94, 14.856, 23.859], [0.122, 13.321, 21.379], [1.94, 15.899, 20.424], [0.123, 15.894, 22.291], [1.942, 18.476, 19.536], [0.128, 17.422, 17.995], [1.94, 16.927, 23.862], [0.12, 19.489, 17.934], [1.942, 20.019, 23.854], [0.124, 18.478, 21.402], [1.942, 21.054, 20.413], [0.125, 21.054, 22.286], [1.944, 23.633, 19.524], [0.128, 22.603, 17.945], [1.942, 22.089, 23.856], [0.127, 24.67, 17.951], [1.942, 25.168, 23.864], [0.126, 23.63, 21.393], [1.942, 26.206, 20.424], [1.817, 22.526, 14.707], [0.0, 19.326, 14.712], [1.818, 16.087, 14.713], [0.0, 12.861, 14.707], [1.817, 9.647, 14.708], [0.0, 6.432, 14.719], [1.819, 3.201, 14.697], [0.0, -0.02, 14.72], [1.818, 20.402, 13.98], [0.0, 17.186, 13.989], [1.818, 13.957, 13.989], [-0.001, 10.738, 13.97], [1.818, 7.515, 13.99], [0.0, 4.299, 13.983], [1.818, 1.07, 13.987], [-0.001, 23.626, 13.98], [0.001, 21.494, 13.125], [1.817, 18.27, 13.125], [0.0, 15.051, 13.129], [1.816, 11.828, 13.123], [0.0, 8.604, 13.127], [1.817, 5.386, 13.125], [0.001, 2.161, 13.127], [1.816, 24.715, 13.125], [0.0, 23.626, 11.675], [1.817, 20.404, 11.675], [0.0, 17.183, 11.675], [1.817, 13.961, 11.675], [0.0, 10.739, 11.675], [1.817, 7.517, 11.675], [0.0, 4.296, 11.675], [1.817, 1.074, 11.675], [0.0, 21.478, 10.812], [1.817, 18.257, 10.812], [0.0, 15.035, 10.812], [1.817, 11.813, 10.812], [0.0, 8.591, 10.812], [1.817, 5.37, 10.812], [0.0, 2.148, 10.812], [1.817, 24.7, 10.812], [1.817, 22.552, 9.95], [0.0, 19.33, 9.95], [1.817, 16.109, 9.95], [0.0, 12.887, 9.95], [1.817, 9.665, 9.95], [0.0, 6.444, 9.95], [1.817, 3.222, 9.95], [0.0, 0.0, 9.95], [1.817, 24.7, 8.498], [3.635, 21.478, 8.498], [1.817, 18.257, 8.498], [3.635, 15.035, 8.498], [1.817, 11.813, 8.498], [3.635, 8.591, 8.498], [1.817, 5.37, 8.498], [0.0, 2.148, 8.498], [1.817, 22.552, 7.64], [0.0, 19.33, 7.64], [1.817, 16.109, 7.64], [0.0, 12.887, 7.64], [1.817, 9.665, 7.64], [0.0, 6.444, 7.64], [1.817, 3.222, 7.64], [0.0, 0.0, 7.64], [0.0, 23.626, 6.915], [1.817, 20.404, 6.915], [0.0, 17.183, 6.915], [1.817, 13.961, 6.915], [0.0, 10.739, 6.915], [1.817, 7.517, 6.915], [0.0, 4.296, 6.915], [1.817, 1.074, 6.915]]}}, {"contact_thickness": "12 planes", "contact_strains": [-0.0086, -0.0314], "area_A2": 93.68, "weight": 0.5, "values": {"electron_barrier_eV": 0.309, "hole_barrier_eV": 1.714, "work_function_of_slab_underside_eV": 5.203, "vacuum_level_change_on_adding_sheet_eV": -0.286, "rigid_work_of_separation_J_per_m2": 0.338, "spacing_between_outer_planes_A": 3.216}, "largest_force_eV_per_A": 0.007, "structure_from_learned_potential": {"cell_A": [[3.635, 0.0, 0.0], [0.0, 25.774, 0.0], [0.0, 0.0, 34.049]], "symbols": ["Zr", "Zr", "S", "S", "S", "S", "S", "S", "Zr", "Zr", "S", "S", "S", "S", "S", "S", "Zr", "Zr", "S", "S", "S", "S", "S", "S", "Zr", "Zr", "S", "S", "S", "S", "S", "S", "Zr", "Zr", "S", "S", "S", "S", "S", "S", "Si", "Si", "Si", "Si", "Si", "Si", "Si", "Si", "Co", "Co", "Co", "Co", "Co", "Co", "Co", "Co", "Si", "Si", "Si", "Si", "Si", "Si", "Si", "Si", "Si", "Si", "Si", "Si", "Si", "Si", "Si", "Si", "Co", "Co", "Co", "Co", "Co", "Co", "Co", "Co", "Si", "Si", "Si", "Si", "Si", "Si", "Si", "Si", "Si", "Si", "Si", "Si", "Si", "Si", "Si", "Si", "Co", "Co", "Co", "Co", "Co", "Co", "Co", "Co", "Si", "Si", "Si", "Si", "Si", "Si", "Si", "Si", "Si", "Si", "Si", "Si", "Si", "Si", "Si", "Si", "Co", "Co", "Co", "Co", "Co", "Co", "Co", "Co", "Si", "Si", "Si", "Si", "Si", "Si", "Si", "Si"], "positions_A": [[3.626, 25.257, 25.478], [5.441, 27.827, 22.684], [3.628, 26.794, 21.093], [5.442, 26.293, 27.046], [3.62, 28.857, 21.098], [5.444, 29.378, 27.019], [3.627, 27.833, 24.534], [5.444, 30.411, 23.57], [3.627, 30.411, 25.449], [5.442, 32.993, 22.674], [3.628, 31.976, 21.058], [5.442, 31.444, 27.018], [3.621, 34.041, 21.106], [5.443, 34.524, 27.04], [3.627, 32.986, 24.525], [5.444, 35.563, 23.599], [3.626, 35.562, 25.473], [5.442, 38.14, 22.695], [3.627, 37.092, 21.131], [5.442, 36.591, 27.042], [3.622, 39.16, 21.094], [5.444, 39.688, 27.033], [3.627, 38.142, 24.547], [5.444, 40.721, 23.586], [3.627, 40.721, 25.464], [5.442, 43.301, 22.688], [3.628, 42.264, 21.102], [5.442, 41.755, 27.03], [3.622, 44.328, 21.094], [5.444, 44.835, 27.041], [3.627, 43.296, 24.537], [5.444, 45.873, 23.597], [3.626, 45.874, 25.473], [5.441, 48.453, 22.704], [3.627, 47.427, 21.112], [5.442, 46.902, 27.044], [3.619, 49.491, 21.138], [5.443, 50.0, 27.049], [3.626, 48.45, 24.559], [5.444, 51.03, 23.604], [1.816, 22.532, 17.697], [-0.002, 19.309, 17.715], [1.816, 16.089, 17.7], [-0.002, 12.876, 17.705], [1.817, 9.643, 17.708], [-0.001, 6.422, 17.718], [1.816, 3.201, 17.698], [-0.001, -0.012, 17.71], [1.816, 20.398, 17.056], [-0.001, 17.178, 17.047], [1.816, 13.957, 17.054], [-0.0, 10.738, 17.056], [1.817, 7.512, 17.062], [-0.001, 4.291, 17.048], [1.817, 1.068, 17.054], [-0.001, 23.627, 17.055], [0.0, 21.488, 16.227], [1.817, 18.268, 16.227], [0.0, 15.045, 16.226], [1.818, 11.824, 16.227], [0.001, 8.6, 16.229], [1.818, 5.382, 16.227], [0.001, 2.157, 16.226], [1.818, 24.712, 16.226], [0.0, 23.626, 14.749], [1.817, 20.404, 14.749], [0.0, 17.183, 14.749], [1.817, 13.961, 14.749], [0.0, 10.739, 14.749], [1.817, 7.517, 14.749], [0.0, 4.296, 14.749], [1.817, 1.074, 14.749], [0.0, 21.478, 13.927], [1.817, 18.257, 13.927], [0.0, 15.035, 13.927], [1.817, 11.813, 13.927], [0.0, 8.591, 13.927], [1.817, 5.37, 13.927], [0.0, 2.148, 13.927], [1.817, 24.7, 13.927], [1.817, 22.552, 13.106], [0.0, 19.33, 13.106], [1.817, 16.109, 13.106], [0.0, 12.887, 13.106], [1.817, 9.665, 13.106], [0.0, 6.444, 13.106], [1.817, 3.222, 13.106], [0.0, 0.0, 13.106], [1.817, 24.7, 11.62], [3.635, 21.478, 11.62], [1.817, 18.257, 11.62], [3.635, 15.035, 11.62], [1.817, 11.813, 11.62], [3.635, 8.591, 11.62], [1.817, 5.37, 11.62], [0.0, 2.148, 11.62], [1.817, 22.552, 10.798], [0.0, 19.33, 10.798], [1.817, 16.109, 10.798], [0.0, 12.887, 10.798], [1.817, 9.665, 10.798], [0.0, 6.444, 10.798], [1.817, 3.222, 10.798], [0.0, 0.0, 10.798], [0.0, 23.626, 9.973], [1.817, 20.404, 9.973], [0.0, 17.183, 9.973], [1.817, 13.961, 9.973], [0.0, 10.739, 9.973], [1.817, 7.517, 9.973], [0.0, 4.296, 9.973], [1.817, 1.074, 9.973], [0.0, 0.0, 8.491], [1.817, 22.552, 8.491], [0.0, 19.33, 8.491], [1.817, 16.109, 8.491], [0.0, 12.887, 8.491], [1.817, 9.665, 8.491], [0.0, 6.444, 8.491], [1.817, 3.222, 8.491], [0.0, 23.626, 7.656], [1.817, 20.404, 7.656], [0.0, 17.183, 7.656], [1.817, 13.961, 7.656], [0.0, 10.739, 7.656], [1.817, 7.517, 7.656], [0.0, 4.296, 7.656], [1.817, 1.074, 7.656], [1.817, 24.7, 7.0], [3.635, 21.478, 7.0], [1.817, 18.257, 7.0], [3.635, 15.035, 7.0], [1.817, 11.813, 7.0], [3.635, 8.591, 7.0], [1.817, 5.37, 7.0], [0.0, 2.148, 7.0]]}, "structure_after_dft": {"cell_A": [[3.635, 0.0, 0.0], [0.0, 25.774, 0.0], [0.0, 0.0, 34.049]], "symbols": ["Zr", "Zr", "S", "S", "S", "S", "S", "S", "Zr", "Zr", "S", "S", "S", "S", "S", "S", "Zr", "Zr", "S", "S", "S", "S", "S", "S", "Zr", "Zr", "S", "S", "S", "S", "S", "S", "Zr", "Zr", "S", "S", "S", "S", "S", "S", "Si", "Si", "Si", "Si", "Si", "Si", "Si", "Si", "Co", "Co", "Co", "Co", "Co", "Co", "Co", "Co", "Si", "Si", "Si", "Si", "Si", "Si", "Si", "Si", "Si", "Si", "Si", "Si", "Si", "Si", "Si", "Si", "Co", "Co", "Co", "Co", "Co", "Co", "Co", "Co", "Si", "Si", "Si", "Si", "Si", "Si", "Si", "Si", "Si", "Si", "Si", "Si", "Si", "Si", "Si", "Si", "Co", "Co", "Co", "Co", "Co", "Co", "Co", "Co", "Si", "Si", "Si", "Si", "Si", "Si", "Si", "Si", "Si", "Si", "Si", "Si", "Si", "Si", "Si", "Si", "Co", "Co", "Co", "Co", "Co", "Co", "Co", "Co", "Si", "Si", "Si", "Si", "Si", "Si", "Si", "Si"], "positions_A": [[3.624, 25.258, 25.368], [5.442, 27.824, 22.59], [3.625, 26.782, 21.022], [5.442, 26.298, 26.936], [3.624, 28.851, 21.01], [5.442, 29.385, 26.897], [3.625, 27.834, 24.456], [5.442, 30.413, 23.452], [3.624, 30.416, 25.326], [5.442, 32.994, 22.556], [3.624, 31.97, 20.957], [5.442, 31.455, 26.893], [3.625, 34.04, 20.992], [5.442, 34.519, 26.914], [3.624, 32.988, 24.425], [5.442, 35.564, 23.48], [3.624, 35.56, 25.348], [5.442, 38.147, 22.604], [3.624, 37.095, 21.063], [5.442, 36.59, 26.919], [3.625, 39.164, 21.009], [5.442, 39.687, 26.926], [3.624, 38.145, 24.47], [5.442, 40.724, 23.487], [3.624, 40.723, 25.358], [5.442, 43.301, 22.592], [3.624, 42.258, 21.03], [5.442, 41.758, 26.928], [3.625, 44.323, 20.995], [5.442, 44.837, 26.923], [3.624, 43.3, 24.458], [5.442, 45.874, 23.481], [3.624, 45.875, 25.356], [5.442, 48.453, 22.604], [3.624, 47.445, 21.001], [5.442, 46.908, 26.925], [3.624, 49.512, 21.069], [5.442, 50.001, 26.94], [3.624, 48.451, 24.474], [5.442, 51.03, 23.502], [1.817, 22.53, 17.792], [-0.001, 19.313, 17.814], [1.817, 16.089, 17.794], [-0.001, 12.881, 17.787], [1.817, 9.647, 17.805], [-0.001, 6.417, 17.81], [1.817, 3.212, 17.788], [-0.001, -0.013, 17.8], [1.817, 20.403, 17.075], [-0.0, 17.187, 17.07], [1.817, 13.963, 17.068], [-0.0, 10.743, 17.075], [1.817, 7.517, 17.084], [-0.0, 4.299, 17.057], [1.817, 1.076, 17.08], [-0.001, 23.63, 17.072], [-0.001, 21.495, 16.26], [1.817, 18.276, 16.258], [-0.0, 15.057, 16.258], [1.817, 11.83, 16.257], [-0.0, 8.609, 16.261], [1.817, 5.391, 16.259], [-0.0, 2.165, 16.257], [1.817, 24.72, 16.258], [0.0, 23.626, 14.772], [1.817, 20.404, 14.772], [0.0, 17.183, 14.772], [1.817, 13.961, 14.772], [0.0, 10.739, 14.772], [1.817, 7.517, 14.772], [0.0, 4.296, 14.772], [1.817, 1.074, 14.772], [0.0, 21.478, 13.952], [1.817, 18.257, 13.952], [0.0, 15.035, 13.952], [1.817, 11.813, 13.952], [0.0, 8.591, 13.952], [1.817, 5.37, 13.952], [0.0, 2.148, 13.952], [1.817, 24.7, 13.952], [1.817, 22.552, 13.161], [0.0, 19.33, 13.161], [1.817, 16.109, 13.161], [0.0, 12.887, 13.161], [1.817, 9.665, 13.161], [0.0, 6.444, 13.161], [1.817, 3.222, 13.161], [0.0, 0.0, 13.161], [1.817, 24.7, 11.648], [3.635, 21.478, 11.648], [1.817, 18.257, 11.648], [3.635, 15.035, 11.648], [1.817, 11.813, 11.648], [3.635, 8.591, 11.648], [1.817, 5.37, 11.648], [0.0, 2.148, 11.648], [1.817, 22.552, 10.856], [0.0, 19.33, 10.856], [1.817, 16.109, 10.856], [0.0, 12.887, 10.856], [1.817, 9.665, 10.856], [0.0, 6.444, 10.856], [1.817, 3.222, 10.856], [0.0, 0.0, 10.856], [0.0, 23.626, 10.036], [1.817, 20.404, 10.036], [0.0, 17.183, 10.036], [1.817, 13.961, 10.036], [0.0, 10.739, 10.036], [1.817, 7.517, 10.036], [0.0, 4.296, 10.036], [1.817, 1.074, 10.036], [0.0, 0.0, 8.55], [1.817, 22.552, 8.55], [0.0, 19.33, 8.55], [1.817, 16.109, 8.55], [0.0, 12.887, 8.55], [1.817, 9.665, 8.55], [0.0, 6.444, 8.55], [1.817, 3.222, 8.55], [0.0, 23.626, 7.733], [1.817, 20.404, 7.733], [0.0, 17.183, 7.733], [1.817, 13.961, 7.733], [0.0, 10.739, 7.733], [1.817, 7.517, 7.733], [0.0, 4.296, 7.733], [1.817, 1.074, 7.733], [1.817, 24.7, 7.01], [3.635, 21.478, 7.01], [1.817, 18.257, 7.01], [3.635, 15.035, 7.01], [1.817, 11.813, 7.01], [3.635, 8.591, 7.01], [1.817, 5.37, 7.01], [0.0, 2.148, 7.01]]}}], "run_times": ["starting structure from the learned potential PET-MAD, 2 runs (112 to 136 atoms): 35 to 45 s each on 16 vCPUs (Intel Xeon).", "r²SCAN+rVV10 relaxation in our DFT code, 2 runs (112 to 136 atoms): 497 to 1,604 s each on 60 vCPUs (AMD EPYC, Intel Xeon).", "r²SCAN+rVV10 single point in our DFT code, 2 runs (112 to 136 atoms): 316 to 458 s each on 60 vCPUs (Intel Xeon).", "r²SCAN+rVV10 single points on the whole and its two parts in our DFT code, 2 runs (112 to 136 atoms): 198 to 229 s each on 60 vCPUs (AMD EPYC)."]}